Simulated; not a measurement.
{"formula": "Ba2LaGaS5", "space_group": "Cmc2_1", "property": "refractive index and optical absorption", "method": {"name": "r²SCAN+rVV10 by independent particles, moved to HSE06's gap, without excitons, local fields, phonons or spin–orbit coupling", "program": "dft", "known_error": "In our tests on 54 crystals with direct gaps over 1.2 eV, it missed the refractive index measured below the gap by 3% on average, while Abbe numbers were about a quarter too high, and absorption near the edge was often only half the measured."}, "notes": ["r²SCAN+rVV10 misplaces the f levels of La, so the transitions from or to them are unreliable.", "The onsets share the error of HSE06's gap. In our tests on 150 semiconductors to which it gave 1 to 4 eV, HSE06 missed the measured gap by 0.3 eV on average, and was up to about 1 eV too narrow in ionic ones.", "The remaining notes are on the crystal's structure and ground state.", "The gap in r²SCAN+rVV10 is typically 20 to 30% too narrow, by our tests."], "caution": "The crystal's structure or ground state is in some doubt; see the notes after the results.", "structure": {"cell": {"a": 4.136, "b": 18.152, "c": 13.063}, "sites": [["Ba", "4a", 0, 0.1162, 0], ["Ba", "4a", 0, 0.1275, 0.3474], ["La", "4a", 0, 0.1974, 0.6518], ["Ga", "4a", 0, 0.4483, 0.2679], ["S", "4a", 0, 0.0306, 0.6757], ["S", "4a", 0, 0.297, 0.0056], ["S", "4a", 0, 0.3243, 0.31], ["S", "4a", 0, 0.3486, 0.672], ["S", "4a", 0, 0.494, 0.9172]], "relaxed_in": "r²SCAN+rVV10", "starting_structure": "a guess, made by putting other elements into a known structure and scaling its cell"}, "values": {"refractive_index_at_long_wavelengths": 2.27, "electronic_permittivity": 5.17, "refractive_index_at_589_nm": 2.39, "refractive_index_at_589_nm_by_polarisation": {"along a": 2.44, "along b": 2.37, "along c": 2.37}, "birefringence_at_long_wavelengths": 0.06, "birefringence_at_589_nm": 0.071, "abbe_number": null, "onset_of_direct_absorption_at_1_per_μm_eV": 2.64, "onset_above_band_gap_eV": 0.2, "onset_of_direct_absorption_at_10_per_μm_eV": 4.13, "direct_absorption_at_589_nm_per_μm": 0, "efficiency_of_an_ideal_solar_cell_0.5_μm_thick_by_direct_absorption_percent": 9.8}, "ground_state": {"method": "r²SCAN+rVV10", "program": "dft", "energy_above_hull_meV_per_atom": 44, "magnetic_order": "none"}, "notes_on_the_results": {"notes": ["Every transition is moved up by 0.64 eV, which makes the least direct gap 2.44 eV, as in HSE06. That is also its band gap.", "The transition across r²SCAN+rVV10's least direct gap, at Γ, is weak: its Kane energy 2|p|²/m is 0.53 eV, as a mean over polarisations (0.00 along a, 1.6 along b and 0.00 along c). The first transition at that point whose mean Kane energy is 1 eV or more lies 1.74 eV higher.", "Some polarisation reaches 1 per μm at 2.49 eV, and at 2.74 eV all of them do, a spread of 0.25 eV. By axis, it is first reached at 2.65 eV along a, 2.49 eV along b and 2.74 eV along c.", "Up to 9 eV, the mean ε₂, smoothed by 0.1 eV, has peaks of 7.2 at 5.4 eV and 9.3 at 7.3 eV.", "The mean index rises by 0.1256 from 656 to 486 nm, for an Abbe number of 11.1, which doesn't count, since the crystal absorbs at or near those wavelengths.", "Sunlight (AM1.5G) offers 7.0 mA/cm² above the band gap of 2.44 eV, of which a film 500 nm thick on a mirror, with no reflection at its front, absorbs 5.0. With only the radiative loss of a perfect absorber with that gap, a film's efficiency would be 9.8%.", "The remaining notes are on the crystal's structure and ground state.", "The crystal's relaxation moved far from the starting structure.", "The crystal lies 44 meV per atom above another structure of this formula, one from our own calculations in space group Ima2."]}, "run_times": {"this_property": ["HSE06 single point with band energies (18 atoms, 20 k-points, bands at 3 k-points): 28 s on 16 vCPUs (AMD EPYC).", "r²SCAN+rVV10 single point with independent-particle optics (18 atoms, 40 k-points, 20-point k-mesh for the optics, 206 bands, k·p interpolation between the k-points): 1.9 min on 4 vCPUs (AMD EPYC).", "r²SCAN+rVV10 single point with independent-particle optics (18 atoms, 40 k-points, 1 k-point for the optics, 77 empty bands): 58 s on 4 vCPUs (AMD EPYC).", "Together these used 19 vCPU-minutes."]}}